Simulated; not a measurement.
{"material": "amorphous Si₅₂Ba₃₀B₁₈ oxide", "nominal_atomic_percent": {"B": 6.9, "Ba": 11.49, "O": 61.69, "Si": 19.92}, "how_its_cells_were_made": "The learned potential PET-MAD-S 1.6 cooled 6 melts of about 100 atoms (starting temperature 4000 to 4400 K) at 110 to 120 K/ps, with its pressure corrected to DFT's, to 45% of their starting temperature, and then to 300 K in a few ps. VASP, in r²SCAN+rVV10 without spin, then relaxed each glass's atoms and volume at 0 K. Springs kept the hot anions from pairing. So fast a quench leaves more disorder than a real glass has, and the composition may really crystallise or unmix.", "caution": "Some of these results are doubtful; see the notes after them.", "cell": "Number 4 of 6. One cell's values scatter about the glass's.", "atoms_in_the_cell": {"B": 8, "Ba": 11, "O": 63, "Si": 20}, "structure": {"method": "A learned potential's quench, last relaxed in r²SCAN+rVV10 by our DFT code.", "cubic_cell_side_angstrom": 11.468, "positions_angstrom": {"B": [[6.64, 1.59, 3.1], [1.25, 9.86, 11.33], [10.14, 9.65, 8.67], [5.75, 2.3, 6.2], [11.1, 4.54, 10.0], [9.18, 4.98, 11.36], [4.91, 1.29, 0.34], [0.1, 11.41, 9.84]], "Ba": [[2.94, 1.07, 8.98], [2.67, 8.39, 8.66], [10.21, 1.7, 1.06], [7.94, 11.14, 4.91], [10.3, 1.9, 7.55], [8.4, 3.99, 4.09], [5.15, 7.46, 4.18], [3.75, 11.42, 4.88], [4.13, 9.82, 1.27], [1.36, 6.44, 1.48], [0.28, 6.09, 5.65]], "O": [[0.97, 4.79, 9.76], [5.02, 7.68, 10.63], [1.16, 10.47, 10.07], [9.19, 6.25, 10.62], [10.61, 10.9, 8.98], [4.08, 4.94, 5.52], [3.63, 10.6, 7.53], [7.92, 7.74, 1.11], [5.41, 9.04, 8.51], [9.96, 9.37, 7.35], [1.22, 2.89, 7.79], [10.63, 4.51, 11.27], [0.19, 10.84, 5.88], [0.67, 10.6, 0.9], [1.91, 8.72, 0.01], [9.91, 8.73, 9.66], [0.9, 8.41, 6.89], [1.35, 1.28, 4.6], [2.25, 10.09, 3.04], [6.22, 9.83, 10.91], [2.29, 5.39, 7.52], [9.64, 4.61, 6.4], [6.94, 2.54, 5.87], [7.64, 2.19, 8.9], [4.61, 2.54, 0.9], [11.21, 11.16, 3.24], [5.81, 10.17, 6.09], [8.11, 10.43, 1.09], [3.99, 0.52, 11.25], [8.94, 8.98, 3.14], [3.26, 2.02, 3.09], [8.36, 3.89, 10.8], [2.41, 6.32, 3.94], [6.26, 5.83, 0.63], [1.91, 3.81, 4.45], [0.04, 8.65, 2.51], [7.47, 7.86, 9.49], [7.13, 6.12, 3.15], [4.57, 1.98, 6.51], [4.01, 7.11, 1.51], [10.31, 4.34, 8.88], [7.98, 1.64, 2.92], [7.75, 4.71, 8.36], [0.1, 1.2, 10.21], [4.0, 5.43, 10.85], [8.77, 5.19, 1.26], [6.32, 9.2, 2.67], [5.82, 3.72, 9.9], [3.89, 7.32, 6.58], [5.9, 0.13, 8.47], [5.95, 2.87, 3.1], [5.88, 0.53, 3.46], [10.58, 8.6, 5.0], [4.78, 5.42, 8.19], [10.16, 1.39, 5.0], [3.24, 3.64, 9.24], [10.39, 6.52, 3.43], [6.25, 0.83, 0.45], [9.43, 6.7, 8.06], [8.04, 0.03, 10.12], [0.65, 2.67, 2.38], [8.35, 0.16, 7.44], [3.93, 4.46, 2.84]], "Si": [[7.75, 9.08, 2.0], [4.52, 4.58, 9.56], [1.71, 2.47, 3.52], [4.83, 6.5, 0.3], [3.81, 5.8, 6.91], [10.28, 8.1, 3.47], [6.12, 8.58, 9.87], [7.53, 6.21, 1.6], [4.48, 2.95, 2.46], [11.39, 0.48, 4.67], [7.16, 11.06, 11.4], [0.77, 10.12, 2.47], [5.23, 10.37, 7.55], [9.25, 5.09, 7.85], [1.84, 4.13, 8.51], [3.09, 4.91, 4.18], [7.4, 3.65, 9.54], [11.22, 9.32, 6.31], [7.47, 0.59, 8.65], [9.0, 7.36, 9.51]]}}, "density": {"method": "The volume that VASP's r²SCAN+rVV10 gave after the learned potential's quench.", "known_error": "It was 4% from the measured density (root mean square) in 45 oxide glasses and dense films.", "g_per_cm3": 3.49}, "thermal_conductivity": {"method": "Calculated by the harmonic theory of Allen and Feldman, in r²SCAN+rVV10 without spin, by our plane-wave PAW DFT code. That relaxed the cell's atoms again at its volume, to 0.003 eV/Å, and found its force constants by perturbation theory, at 500 eV and Γ. They were interpolated to 4×4×4 wavevectors, with the long-ranged forces of the Born charges. A mode's diffusivity sums its couplings to the others by the heat flux, and we gave that sum's delta function a Gaussian's standard deviation of 1.3 meV, which is four spacings of the lower half of the modes. The modes have Bose–Einstein statistics, and the structure is frozen at every temperature. Anharmonicity, the long free paths of sound waves, any electrons' heat and a film's interfaces are left out.", "known_error": "It usually reads low, and it failed its check on films. For about 55 bulk oxide glasses at room temperature, it gave a median 0.8 of the measured value, and 0.65 to 1.1 for eight in ten. About a quarter of those were measured as diffusivities, which we multiplied by our own heat capacities. For 19 oxide and nitride films the median was 0.8 too, but that range was 0.5 to 1.6, and it predicted the changes between one laboratory's films no better than assuming none. In–Zn and In–Ga–Zn oxides read 0.45 to 0.75, and no oxide of Hf or Zr could be checked. Other temperatures are nearly unchecked, and the cold values can be much lower still, as Si₃N₄'s was at 100 K.", "at_300_k_w_per_m_k": 0.507, "along_x_y_and_z_at_300_k_w_per_m_k": [0.512, 0.532, 0.477], "by_temperature_w_per_m_k": {"100 K": 0.295, "150 K": 0.375, "200 K": 0.432, "250 K": 0.475, "300 K": 0.507, "400 K": 0.553, "500 K": 0.583, "600 K": 0.602}}, "dielectric_response": {"method": "Perturbation theory in r²SCAN+rVV10 by our DFT code, on a shifted 2×2×2 mesh, with the ions' part from the harmonic modes at Γ. One soft mode can dominate that part in a cell.", "known_error": "These weren't themselves checked against measurements. In 356 oxide cells both constants were a median 2% above those of a method in VASP, whose static constant erred by about 25% against measured oxides. That one was 1.6 to 1.8 times too high for five of nine films with much La or Zr, and only 0.4 to 0.6 of the four highest measured constants, those of Nb₂O₅, SrTa₂O₆, LaLuO₃ and a bismuth borate.", "electronic_dielectric_constant": 2.58, "static_dielectric_constant": 7.88, "mean_born_charges_e": {"B": 2.07, "Ba": 2.61, "O": -1.72, "Si": 3.15}}, "notes_on_the_results": {"caution": ["In this cell, as last relaxed in r²SCAN+rVV10 by our DFT code, boron has only two neighbours within 2 Å at 1 of 8 sites. The learned potential's fast quench often leaves such atoms, which a real glass needn't have. In r²SCAN+rVV10, cells with them typically have a harmonic mode at 1,800 to 2,100 cm⁻¹, which cells without them lack."]}, "run_times": ["r²SCAN+rVV10 relaxation, perturbation theory with a field and Allen–Feldman sums in our DFT code (102 atoms): 366 s on 16 vCPUs (AMD EPYC)."]}